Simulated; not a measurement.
{"formula": "MgCu5", "space_group": "C2/m", "property": "Bader charges", "method": {"name": "r²SCAN, with Bader's analysis of the density", "program": "our DFT code", "known_error": "In our tests on over 100 crystals, our DFT code's and VASP's mean charges of an element differed by 0.01 e in the median, and by about 0.3 e at most, in perchlorates, where our DFT code's match a calculation with all the electrons."}, "notes": ["Sites are numbered by element in the order of the structure's list, and are given only where an element's atoms differ by 0.05 e or more.", "A Bader charge is not an oxidation state: in a salt it's usually smaller, and in an alloy it also counts how the atoms share the space.", "Our own script averages the atoms' charges, and gives any maximum of the density on a bond between two like atoms of a non-metal or metalloid to those atoms.", "Electrons between the atoms, as in an electride, count as an atom's unless the density has a maximum there."], "values": {"mean_charges_e": {"Mg": 1.58, "Cu": -0.32}, "charges_of_unlike_sites_e": {"Cu1": -0.26, "Cu2": -0.27, "Cu3": -0.39}, "mean_basin_volumes_Å3": {"Mg": 5.2, "Cu": 13.9}}, "structure": {"cell": {"a": 8.223, "b": 3.679, "c": 5.199, "beta": 108.82}, "sites": [["Mg", "2a", 0, 0, 0], ["Cu", "2c", 0, 0, 0.5], ["Cu", "4i", 0.3258, 0, 0.6573], ["Cu", "4i", 0.3356, 0, 0.178]], "relaxed_in": "r²SCAN", "starting_structure": "a calculated one from the Alexandria database"}, "ground_state": {"method": "r²SCAN", "program": "our DFT code", "energy_above_hull_meV_per_atom": 50, "magnetic_order": "none"}, "run_times": {"this_property": ["Our DFT code, r²SCAN single point with Bader charges (6 atoms, 1,280 k-points): 32 s on 4 vCPUs (AMD EPYC)."]}}